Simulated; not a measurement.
{"formula": "InBr2F", "space_group": "Immm", "property": "refractive index and optical absorption", "method": {"name": "r²SCAN+rVV10 by independent particles, moved to HSE06's gap, without excitons, local fields, phonons or spin–orbit coupling", "program": "dft", "known_error": "In our tests on 54 crystals with direct gaps over 1.2 eV, it missed the refractive index measured below the gap by 3% on average, while Abbe numbers were about a quarter too high, and absorption near the edge was often only half the measured."}, "notes": ["Local fields would lower the index and the absorption most for light polarised perpendicular to its layers. In our tests on four layered semiconductors, that index less the one within the layers was 0.2 to 0.6 too high, so a large birefringence may be half the real one, and a small one many times too small or of the wrong sign.", "The onsets share the error of HSE06's gap. In our tests on 31 oxides and halides of Zn, Cd, Ga, In, Ge, Sn or Sb, HSE06's gap was nearly always narrower than the measured one, by 0.55 eV on average.", "The remaining notes are on the crystal's structure and ground state.", "The gap of a halide in r²SCAN+rVV10 is typically 25 to 35% too narrow, by our tests."], "caution": "Some of these results are doubtful; see the notes after them.", "structure": {"cell": {"a": 3.812, "b": 4.205, "c": 12.656}, "sites": [["In", "2a", 0, 0, 0], ["Br", "4j", 0.5, 0, 0.1469], ["F", "2d", 0.5, 0, 0.5]], "relaxed_in": "r²SCAN+rVV10", "starting_structure": "a calculated one from the Alexandria database"}, "values": {"refractive_index_at_long_wavelengths": 1.88, "electronic_permittivity": 3.52, "refractive_index_at_589_nm": 1.92, "refractive_index_at_589_nm_by_polarisation": {"along a": 2.03, "along b": 1.73, "along c": 2.0}, "birefringence_at_long_wavelengths": 0.263, "birefringence_at_589_nm": 0.294, "abbe_number": 26, "onset_of_direct_absorption_at_1_per_μm_eV": 4.2, "onset_above_band_gap_eV": 0.48, "onset_of_direct_absorption_at_10_per_μm_eV": 4.64, "direct_absorption_at_589_nm_per_μm": 0, "efficiency_of_an_ideal_solar_cell_0.5_μm_thick_by_direct_absorption_percent": 0.0}, "ground_state": {"method": "r²SCAN+rVV10", "program": "dft", "energy_above_hull_meV_per_atom": 8, "magnetic_order": "none"}, "notes_on_the_results": {"notes": ["Every transition is moved up by 0.73 eV, which makes the least direct gap 3.93 eV, as in HSE06. The band gap in HSE06 is 3.72 eV, and without phonons nothing is absorbed between the two.", "The transition across r²SCAN+rVV10's least direct gap, at Γ, is weak: its Kane energy 2|p|²/m is 0.91 eV, as a mean over polarisations (0.00 along a, 2.7 along b and 0.00 along c). The first transition at that point whose mean Kane energy is 1 eV or more lies 0.40 eV higher.", "Some polarisation reaches 1 per μm at 3.96 eV, and at 4.35 eV all of them do, a spread of 0.39 eV. By axis, it is first reached at 4.35 eV along a, 3.96 eV along b and 4.24 eV along c.", "Up to 11 eV, the mean ε₂, smoothed by 0.1 eV, has peaks of 3.1 at 6.1 eV, 4.7 at 8.3 eV and 4.5 at 9.9 eV.", "Spin–orbit coupling, which is left out, narrows the band gap by 0.10 eV, and may move the onsets by as much."]}, "run_times": {"this_property": ["HSE06 single point with band energies (4 atoms, 64 k-points, bands at 6 k-points): 6 s on 16 vCPUs (AMD EPYC).", "r²SCAN+rVV10 single point with independent-particle optics (4 atoms, 200 k-points, 100-point k-mesh for the optics, 37 bands, k·p interpolation between the k-points): 25 s on 4 vCPUs (AMD EPYC).", "r²SCAN+rVV10 single point with independent-particle optics (4 atoms, 200 k-points, 1 k-point for the optics, 9 empty bands): 10 s on 4 vCPUs (AMD EPYC).", "Together these used 3.9 vCPU-minutes."]}}